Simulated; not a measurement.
{"formula": "Zr2Ni2SnSb", "space_group": "I-42d", "property": "band gap", "method": {"name": "HSE06, without phonons or spin–orbit coupling, but for the values that name the coupling", "program": "dft", "known_error": "In our tests HSE06 closed several narrow gaps, of up to 0.3 eV, and an optical one of 0.75 eV. A zero can also be false where the real crystal has a lower symmetry."}, "values": {"band_gap_eV": 0.0, "band_gap_with_spin_orbit_eV": 0.0}, "structure": {"cell": {"a": 6.109, "c": 12.228}, "sites": [["Zr", "8c", 0, 0, 0.248], ["Ni", "8d", 0.254, 0.25, 0.125], ["Sn", "4a", 0, 0, 0], ["Sb", "4b", 0, 0, 0.5]], "relaxed_in": "r²SCAN", "starting_structure": "a guess, made by putting other elements into another crystal's structure, and relaxing or resizing it with learned potentials"}, "ground_state": {"method": "r²SCAN", "program": "dft", "energy_above_hull_meV_per_atom": 0, "band_gap_eV": 0.0, "band_gap_with_spin_orbit_eV": 0.0, "magnetic_order": "none"}, "notes_on_the_results": {"notes": ["When HSE06 is made self-consistent with spin–orbit coupling, there is still no gap."]}, "run_times": {"this_property": ["HSE06 single point with band energies (12 atoms, 75 k-points, bands at 7 k-points): 56 s on 16 vCPUs (AMD EPYC).", "r²SCAN+SOC single point with band energies (12 atoms, 147 k-points, with a search for the band edges over many further k-points): 39 s on 16 vCPUs (AMD EPYC).", "HSE06+SOC single point with band energies (12 atoms, 75 k-points, bands at 3 k-points): 4.1 min on 32 vCPUs (AMD EPYC).", "Together these used 2.6 vCPU-hours."]}}